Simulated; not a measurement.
{"material": "amorphous Y₀.₇Si₀.₃O₁.₆₅ on GaN", "family": "amorphous insulators on GaN and silicon carbide", "design": {"channel": "GaN", "host": "Y", "guest": "Si", "share": 0.3, "nitrogen": 0}, "what": "one cell of amorphous Y₀.₇Si₀.₃O₁.₆₅", "formula": "Y28O66Si12", "method": "Quenched from the melt with the learned potential PET-MAD, which also gave the vibrations, and relaxed with its cell in r²SCAN (our DFT code). The gap with vibrations is from one snapshot, so its difference from the gap at rest is noisy. A gap is at Γ. It passes over one filled level for every 20 anions, and up to as many empty ones that are spread over fewer than ten atoms. The optical permittivity is from r²SCAN in VASP.", "check_against_measurements": {"summary": "Barriers for holes were compared with 18 photoemission values from three groups, mostly of simple oxides on GaN. A change of insulator within one group's values was 0.63 eV off, against 1.03 eV for predicting no change, but among the metal oxides alone it was hardly better than predicting no change. Barriers for electrons failed the same check (1.6 eV off, no better than no change), and oxynitrides, the interface's own dipole and the other properties are unchecked.", "properties": {"barrier for holes": {"bar": "missed, with an error in a change of 0.63 eV, where 0.5 was allowed and predicting no change gives 1.03", "least_change_taken_as_resolved": "0.65 eV"}}, "failed": {"barrier for electrons": "an error in a change of 1.63 eV, against a bar of 0.50 and 1.60 for predicting no change"}}, "known_limit": "Against 12 measured cases on GaN and SiC, ten of this method's conduction edges were within about 0.8 eV, as often high as low. MgO's was about 3 eV too low, and that of an oxide of Al and Ti 1.5 eV too high. So a change in the barrier for electrons between insulators was no better than predicting none.", "caveats": ["By our own rule, a cell is partly crystallised if its cations' strongest Bragg peak is over half a perfect crystal's. Glassy ones have 0.15 to 0.4 of it, and some lie between.", "The hybrid's gaps of these glasses can miss those of real films by about 2 eV either way. Silica's is 9.9 eV against a measured 8.9 (Afanas'ev and Stesmans, 2000), and MgO's barriers on GaN are 2.3 eV for holes and 0.1 for electrons, against a measured 1.2 and 2.8 (Supardan and colleagues, 2019)."], "quench_ps": 14.4, "partly_crystallised": false, "density_g_cm3": 4.316, "optical_permittivity_zz": 3.286, "gap_ev": {"r2scan": 4.492, "hse06": 5.485, "dielectric_dependent_pbe0": 6.719, "dielectric_dependent_pbe0_with_vibrations": 6.627}, "cations": {"Si": {"anions_around": 4.0, "median_bond_angstrom": 1.626}, "Y": {"anions_around": 6.464, "median_bond_angstrom": 2.315}}, "largest_force_left_ev_angstrom": 0.017, "structure_from_learned_potential": {"lattice_angstrom": [[11.427, 0.0, 0.0], [0.0, 11.427, 0.0], [0.0, 0.0, 11.427]], "sites_fractional": [["Y", 0.0177, 0.4937, 0.305], ["Y", 0.3279, 0.9273, 0.8609], ["Si", 0.5896, 0.1243, 0.2248], ["Y", 0.4476, 0.1903, 0.9748], ["O", 0.8622, 0.4246, 0.3791], ["Y", 0.2496, 0.4457, 0.5424], ["Y", 0.2201, 0.3753, 0.831], ["Y", 0.271, 0.6976, 0.0889], ["O", 0.6067, 0.1954, 0.3444], ["O", 0.8186, 0.784, 0.3165], ["O", 0.4568, 0.0856, 0.52], ["Y", 0.2833, 0.6512, 0.773], ["O", 0.9341, 0.5825, 0.9189], ["Y", 0.8112, 0.4637, 0.0525], ["O", 0.1761, 0.5529, 0.9471], ["O", 0.2865, 0.64, 0.2899], ["O", 0.7879, 0.0184, 0.4011], ["O", 0.6876, 0.5659, 0.9616], ["O", 0.6748, 0.5964, 0.3623], ["Y", 0.6709, 0.3921, 0.3658], ["O", 0.1694, 0.5088, 0.7076], ["Si", 0.0486, 0.5767, 0.0038], ["O", 0.0904, 0.2751, 0.9124], ["O", 0.7687, 0.2297, 0.9043], ["O", 0.3091, 0.0578, 0.0236], ["Y", 0.3851, 0.9054, 0.2851], ["Y", 0.7205, 0.8984, 0.1341], ["Y", 0.661, 0.1144, 0.5097], ["O", 0.0658, 0.4681, 0.4932], ["Si", 0.18, 0.1385, 0.6525], ["Si", 0.7551, 0.6648, 0.2665], ["O", 0.4026, 0.5434, 0.6329], ["O", 0.0866, 0.0994, 0.0916], ["O", 0.8268, 0.012, 0.6268], ["O", 0.3382, 0.2794, 0.4662], ["O", 0.3156, 0.3444, 0.0418], ["Si", 0.2028, 0.7039, 0.3847], ["O", 0.9969, 0.8066, 0.5459], ["O", 0.2235, 0.8451, 0.396], ["Y", 0.8184, 0.8488, 0.5084], ["Si", 0.3394, 0.1377, 0.4544], ["O", 0.72, 0.1172, 0.1507], ["O", 0.4011, 0.2898, 0.7893], ["O", 0.121, 0.7609, 0.7512], ["Si", 0.4162, 0.4456, 0.005], ["Si", 0.9121, 0.0852, 0.3776], ["O", 0.8999, 0.8793, 0.0862], ["Y", 0.9787, 0.8264, 0.9019], ["O", 0.5302, 0.3712, 0.9712], ["O", 0.5836, 0.6467, 0.7571], ["Y", 0.3651, 0.3123, 0.2679], ["O", 0.8689, 0.5465, 0.6343], ["O", 0.6513, 0.8592, 0.9633], ["O", 0.1779, 0.3661, 0.2656], ["O", 0.9461, 0.161, 0.5003], ["Y", 0.1137, 0.2929, 0.1028], ["Y", 0.4542, 0.1368, 0.7045], ["O", 0.4318, 0.779, 0.1528], ["O", 0.202, 0.8952, 0.1559], ["O", 0.7079, 0.3904, 0.7478], ["O", 0.0049, 0.9891, 0.3446], ["O", 0.8496, 0.5835, 0.2003], ["O", 0.7303, 0.3427, 0.1863], ["Y", 0.0345, 0.6305, 0.6215], ["O", 0.0712, 0.6793, 0.3317], ["Y", 0.5215, 0.4585, 0.7616], ["Si", 0.1822, 0.001, 0.0588], ["O", 0.6467, 0.8714, 0.6065], ["O", 0.483, 0.4417, 0.3262], ["O", 0.3488, 0.8247, 0.6821], ["O", 0.4864, 0.0382, 0.8559], ["O", 0.8839, 0.9894, 0.8633], ["Y", 0.4897, 0.6324, 0.2823], ["O", 0.6499, 0.1597, 0.7119], ["Si", 0.8112, 0.2278, 0.1762], ["Si", 0.9245, 0.1094, 0.6327], ["O", 0.7185, 0.2923, 0.5217], ["Y", 0.5002, 0.7441, 0.5952], ["O", 0.0543, 0.0708, 0.6788], ["Y", 0.172, 0.8726, 0.5864], ["O", 0.4685, 0.7744, 0.4092], ["O", 0.8899, 0.1916, 0.288], ["O", 0.0208, 0.4711, 0.0976], ["Y", 0.7725, 0.6027, 0.7892], ["O", 0.1783, 0.277, 0.6571], ["O", 0.3792, 0.5081, 0.8805], ["Y", 0.0137, 0.838, 0.2291], ["O", 0.6563, 0.7128, 0.1716], ["O", 0.4265, 0.5528, 0.0964], ["O", 0.2692, 0.0703, 0.7376], ["O", 0.2118, 0.6601, 0.5203], ["Y", 0.8946, 0.3783, 0.552], ["O", 0.8358, 0.7778, 0.7721], ["O", 0.9092, 0.2641, 0.0816], ["Si", 0.7412, 0.255, 0.7702], ["O", 0.4944, 0.1992, 0.154], ["O", 0.3608, 0.7512, 0.9256], ["Y", 0.552, 0.7007, 0.99], ["O", 0.222, 0.0839, 0.5242], ["O", 0.3385, 0.1041, 0.319], ["O", 0.5629, 0.9868, 0.2357], ["Y", 0.7185, 0.9272, 0.7907], ["O", 0.8799, 0.2233, 0.7104], ["O", 0.142, 0.9362, 0.9368], ["Y", 0.9469, 0.1497, 0.9272], ["O", 0.0685, 0.7051, 0.0654]]}, "structure_after_r2scan": {"lattice_angstrom": [[11.276, 0.086, 0.02], [0.086, 11.244, -0.042], [0.02, -0.042, 11.78]], "sites_fractional": [["Y", 0.0202, 0.4968, 0.3072], ["Y", 0.3191, 0.9222, 0.8581], ["Si", 0.5842, 0.1312, 0.2279], ["Y", 0.4568, 0.1809, 0.9726], ["O", 0.8652, 0.4262, 0.3792], ["Y", 0.2493, 0.4475, 0.5482], ["Y", 0.2126, 0.3639, 0.8322], ["Y", 0.272, 0.6951, 0.0913], ["O", 0.6019, 0.2088, 0.3418], ["O", 0.8213, 0.8009, 0.3013], ["O", 0.463, 0.095, 0.5176], ["Y", 0.2917, 0.6444, 0.775], ["O", 0.935, 0.5791, 0.9245], ["Y", 0.8103, 0.4707, 0.0575], ["O", 0.1755, 0.5446, 0.9532], ["O", 0.2862, 0.6496, 0.2886], ["O", 0.7771, 0.0281, 0.3987], ["O", 0.6869, 0.5744, 0.9695], ["O", 0.6803, 0.6147, 0.3633], ["Y", 0.6718, 0.4074, 0.3639], ["O", 0.1679, 0.5088, 0.7117], ["Si", 0.048, 0.5749, 0.0089], ["O", 0.0891, 0.2527, 0.9157], ["O", 0.7635, 0.1592, 0.8888], ["O", 0.3206, 0.0476, 0.0237], ["Y", 0.3828, 0.9081, 0.288], ["Y", 0.7215, 0.9099, 0.1324], ["Y", 0.6596, 0.1412, 0.5085], ["O", 0.0643, 0.4742, 0.4944], ["Si", 0.1771, 0.1347, 0.6444], ["Si", 0.7569, 0.6768, 0.2633], ["O", 0.4026, 0.5337, 0.6355], ["O", 0.1016, 0.1023, 0.1114], ["O", 0.8147, 0.0148, 0.6208], ["O", 0.3373, 0.2887, 0.4601], ["O", 0.3147, 0.3385, 0.0336], ["Si", 0.1994, 0.7104, 0.3838], ["O", 0.9905, 0.8072, 0.5524], ["O", 0.2213, 0.8528, 0.4], ["Y", 0.8133, 0.8539, 0.4987], ["Si", 0.3441, 0.1451, 0.4521], ["O", 0.7147, 0.1237, 0.1539], ["O", 0.395, 0.2731, 0.7948], ["O", 0.1268, 0.7644, 0.7539], ["Si", 0.4155, 0.4405, 0.9997], ["Si", 0.9042, 0.0907, 0.3759], ["O", 0.9061, 0.9255, 0.0814], ["Y", 0.9898, 0.8133, 0.8915], ["O", 0.5333, 0.3645, 0.9667], ["O", 0.5826, 0.6269, 0.7543], ["Y", 0.3667, 0.3204, 0.2676], ["O", 0.8682, 0.5415, 0.6422], ["O", 0.6591, 0.8661, 0.9657], ["O", 0.179, 0.3721, 0.2583], ["O", 0.93, 0.167, 0.4974], ["Y", 0.1163, 0.2967, 0.0974], ["Y", 0.45, 0.121, 0.7036], ["O", 0.4326, 0.781, 0.1523], ["O", 0.2072, 0.8927, 0.1588], ["O", 0.72, 0.3797, 0.7897], ["O", 0.9997, 0.9906, 0.3503], ["O", 0.8517, 0.5891, 0.2028], ["O", 0.7299, 0.3526, 0.1883], ["Y", 0.031, 0.6308, 0.626], ["O", 0.0676, 0.6891, 0.3285], ["Y", 0.5242, 0.4382, 0.7621], ["Si", 0.1926, 0.0009, 0.0664], ["O", 0.6576, 0.8461, 0.6127], ["O", 0.4824, 0.4542, 0.3263], ["O", 0.3545, 0.8167, 0.6836], ["O", 0.4844, 0.0247, 0.8498], ["O", 0.9123, 0.9769, 0.835], ["Y", 0.4908, 0.6411, 0.2812], ["O", 0.6371, 0.1784, 0.7022], ["Si", 0.809, 0.2331, 0.1749], ["Si", 0.918, 0.1085, 0.6271], ["O", 0.7048, 0.3229, 0.5243], ["Y", 0.5054, 0.7307, 0.594], ["O", 0.0519, 0.0627, 0.6534], ["Y", 0.1731, 0.8705, 0.5866], ["O", 0.4686, 0.7779, 0.4111], ["O", 0.8898, 0.1951, 0.2829], ["O", 0.0178, 0.4727, 0.1023], ["Y", 0.7697, 0.5913, 0.7966], ["O", 0.1739, 0.2748, 0.6568], ["O", 0.3791, 0.4976, 0.876], ["Y", 0.0135, 0.8513, 0.2228], ["O", 0.6567, 0.7197, 0.1706], ["O", 0.4242, 0.5483, 0.0908], ["O", 0.2596, 0.0572, 0.7288], ["O", 0.2092, 0.6628, 0.5153], ["Y", 0.895, 0.3801, 0.5488], ["O", 0.838, 0.7653, 0.7871], ["O", 0.9001, 0.2607, 0.0738], ["Si", 0.7447, 0.2384, 0.7785], ["O", 0.4891, 0.2035, 0.153], ["O", 0.3576, 0.7486, 0.9291], ["Y", 0.5523, 0.7099, 0.9968], ["O", 0.2288, 0.0882, 0.5201], ["O", 0.3438, 0.108, 0.3211], ["O", 0.5611, 0.9909, 0.2369], ["Y", 0.731, 0.9254, 0.7919], ["O", 0.8745, 0.2251, 0.7011], ["O", 0.137, 0.945, 0.9486], ["Y", 0.9573, 0.1054, 0.9566], ["O", 0.0656, 0.7084, 0.0646]]}, "run_times": ["r²SCAN and HSE06 on the channel's crystal in our DFT code (4 atoms): 11 s on 16 vCPUs (Intel Xeon).", "melt, quench and vibrations of the glass with PET-MAD, 6 runs (106 atoms): 1,943 to 2,225 s each on 4 vCPUs (AMD EPYC).", "r²SCAN relaxation of the glass in our DFT code, 6 runs (106 atoms): 108 to 1,017 s each on 16 vCPUs (AMD EPYC, Intel Xeon).", "levels of the glass in our DFT code, once with HSE06 and twice with dielectric-dependent PBE0, 6 runs (106 atoms): 289 to 596 s each on 16 vCPUs (AMD EPYC, Intel Xeon).", "melt and quench of the insulator on the channel with PET-MAD, 10 runs (283 atoms): 672 to 2,338 s each on 16 vCPUs (AMD EPYC, Intel Xeon).", "r²SCAN relaxation of the stack in our DFT code, 10 runs (373 atoms): 312 to 608 s each on 16 vCPUs (AMD EPYC, Intel Xeon)."]}